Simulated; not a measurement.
{"formula": "NiCrTeO6", "space_group": "P-31c", "property": "plasma frequency and Fermi velocity", "method": {"name": "r²SCAN+U (U = 2.4 eV on Ni and 1 eV on Cr)", "program": "The DFT code and BoltzTraP2 26.3.1", "known_error": "In our tests on 28 metals, its plasma frequencies missed the measured ones by 13% in the median and were mostly too high, most of all in the magnets Fe and FeSn, at 1.7 and 2.6 times the measured."}, "notes": ["BoltzTraP2 interpolated the bands from 357 irreducible k-points. The sums over the Fermi surface are at 300 K, without spin–orbit coupling. The plasma frequency is Drude's, unscreened. All electrons are taken to have one mean free path λ, which isn't calculated. Correlations that make electrons heavier are left out.", "These figures depend on the U, and this method can leave a real Mott insulator metallic.", "These are the figures of the magnetic order that is given, and can change much with that order.", "The remaining notes are on the crystal's structure and ground state.", "r²SCAN+U can choose the wrong magnetic order, or give one to a crystal that really has none."], "caution": "Some of these results are doubtful; see the notes after them.", "structure": {"cell": {"a": 5.002, "c": 8.801}, "sites": [["Ni", "2b", 0, 0, 0], ["Cr", "2c", "1/3", "2/3", 0.25], ["Te", "2d", "2/3", "1/3", 0.25], ["O", "12i", 0.0023, 0.3522, 0.1332]], "relaxed_in": "r²SCAN+U (U = 2.4 eV on Ni and 1 eV on Cr)", "starting_structure": "a calculated one from the Open Quantum Materials Database"}, "values": {"plasma_frequency_eV": 0.26, "rms_fermi_velocity_1e5_m_per_s": 1.06, "resistivity_times_mean_free_path_1e-16_ohm_m2": 849, "lowest_plasma_frequency_eV": 0.16, "highest_plasma_frequency_eV": 0.3, "resistivity_times_mean_free_path_along_best_axis_1e-16_ohm_m2": 687, "resistivity_times_mean_free_path_along_worst_axis_1e-16_ohm_m2": null, "spin_polarisation_of_current_percent": 100}, "ground_state": {"method": "r²SCAN+U", "program": "dft", "energy_above_hull_meV_per_atom": 78, "magnetic_order": "ferrimagnetic"}, "notes_on_the_results": {"notes": ["The plasma frequency is 0.30 eV in the ab plane and 0.16 along c, with a root mean square of 0.26.", "The resistivity times λ is 687 × 10⁻¹⁶ Ω m² in the ab plane and 1600 along c, with a harmonic mean of 849. A product of over 999 isn't given as a value, since it is only rough, and the k-mesh's noise can make it far too low.", "The mean plasma frequency is 0.00 eV for the spin of the positive moments and 0.26 eV for the spin of the negative moments, which add in squares. In these sums the two spins have 0.00 and 0.03 states per eV and atom. With one relaxation time, the current's spin polarisation is 100%, in favour of the spin of the negative moments.", "A plasma frequency under 0.2 eV may be mostly the k-mesh's noise.", "In this method it has few carriers, whose number rests on a slight overlap of the bands, so these figures are only rough.", "The remaining notes are on the crystal's structure and ground state.", "The Cr ions lie on a symmetry axis and, by a rough count from the net moment, may have their d level partly filled, and no run started from a Jahn–Teller distortion that alternates from ion to ion. So r²SCAN+U could have missed a gap that needs such a distortion, or an order of the orbitals or charges.", "The crystal comes out as a metal with its U, which suits insulators: a U favours moments, and an order of charges or orbitals that would open a gap can be missed."]}, "run_times": {"this_property": ["r²SCAN+U single point with band energies, 5 runs (18 atoms, 600 k-points, spin-polarised): from 23 s (bands at 62 k-points) to 46 s (bands at 357 k-points) on 16 vCPUs (AMD EPYC), summing to 3.2 min.", "BoltzTraP2, band interpolation and Boltzmann transport, 3 runs (18 atoms, 6 bands): from 3 s (140 irreducible k-points) to 5 s (357 irreducible k-points) on 4 vCPUs (AMD EPYC), summing to 12 s.", "Together these used 52 vCPU-minutes."]}}